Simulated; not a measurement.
{"formula": "C7H7Br2N", "space_group": "P2_1/c", "property": "effective masses", "method": {"name": "r²SCAN+rVV10 without spin–orbit coupling or phonons, as the bare bands' conductivity masses, averaged over each edge's carriers at 300 K", "program": "The DFT code and BoltzTraP2 26.3.1"}, "notes": ["A carrier's mass is the harmonic mean over directions.", "The distance to the next band is the least at one k-point, among the states within 0.1 eV of the edge.", "Coordinates of k are in the reciprocal axes of the conventional cell.", "The remaining notes are on the crystal's structure and ground state.", "In a crystal of molecules, the gap in r²SCAN+rVV10 was typically 35 to 45% narrower than by G₀W₀ in our tests."], "caution": "Some of these results are doubtful; see the notes after them.", "structure": {"cell": {"a": 9.229, "b": 12.612, "c": 7.254, "beta": 110.53}, "sites": [["C", "4e", 0.0482, 0.1468, 0.3421], ["C", "4e", 0.0606, 0.6823, 0.6436], ["C", "4e", 0.074, 0.7076, 0.1476], ["C", "4e", 0.1789, 0.1982, 0.3352], ["C", "4e", 0.1823, 0.1912, 0.8386], ["C", "4e", 0.1878, 0.615, 0.6276], ["C", "4e", 0.3208, 0.1333, 0.8322], ["H", "4e", 0.0412, 0.0608, 0.3385], ["H", "4e", 0.1469, 0.5391, 0.5565], ["H", "4e", 0.1778, 0.6709, 0.1394], ["H", "4e", 0.2595, 0.6559, 0.5593], ["H", "4e", 0.2773, 0.1539, 0.3276], ["H", "4e", 0.2978, 0.0498, 0.7971], ["H", "4e", 0.3756, 0.1709, 0.7388], ["N", "4e", 0.0652, 0.1321, 0.8494], ["Br", "4e", 0.3348, 0.5775, 0.8937], ["Br", "4e", 0.484, 0.1351, 0.0983]], "relaxed_in": "r²SCAN+rVV10", "starting_structure": "a measured one from the Crystallography Open Database"}, "values": {"electron_mass_mₑ": 1.6, "electron_masses_by_direction_mₑ": {"at 7° from [101]": 0.82, "at 8° from [10−1]": 3.0, "along b": 3.3}, "electron_density_of_states_mass_mₑ": 2.8, "effective_density_of_conduction_states_at_300_K_per_cm3": 1.2e+20, "conduction_bottom_at": "near k = (0.54, 0, −0.26)", "distance_to_the_next_conduction_band_eV": 0.0, "hole_mass_mₑ": 4.5, "hole_masses_by_direction_mₑ": {"along [101]": 1.9, "along b": 9.6, "at 13° from [10−1]": 24}, "hole_density_of_states_mass_mₑ": 6.7, "effective_density_of_valence_states_at_300_K_per_cm3": 4.3e+20, "valence_top_at": "near k = (0.48, 0, −0.41)", "distance_to_the_next_valence_band_eV": 0.0}, "ground_state": {"method": "r²SCAN+rVV10", "program": "dft", "energy_above_hull_meV_per_atom": 240, "magnetic_order": "none"}, "notes_on_the_results": {"notes": ["The remaining notes are on the crystal's structure and ground state.", "Its volume ends 7% smaller than in the measured structure from which it began. The calculation leaves out thermal and zero-point expansion."], "on_the_method": {"known_error": "We have no test on crystals of molecules or on bands as narrow as its holes', whose masses depend strongly on the functional, and whose real carriers often hop as small polarons."}}, "run_times": {"this_property": ["r²SCAN+rVV10 single point with band energies, 7 runs (68 atoms, 12 k-points): from 10 s (bands at 2 k-points) to 87 s (bands at 320 k-points) on 16 vCPUs, summing to 5.3 min.", "BoltzTraP2, band interpolation and Boltzmann transport (68 atoms, 16 bands, 463 irreducible k-points): 15 s on 4 vCPUs (AMD EPYC).", "Together these used 86 vCPU-minutes."]}}